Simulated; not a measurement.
{"formula": "RuRh5", "space_group": "Cmmm", "property": "Mössbauer parameters", "of": {"nucleus": "99Ru"}, "method": {"name": "r²SCAN", "program": "dft", "known_error": "In our tests its isomer shifts missed 11 measured ones by 0.06 mm/s on average, of a range of 1.9."}, "notes": ["The parameters are for atoms at rest. Velocities are for the γ ray of 89.4 keV. The coupling is eQVzz, for the excited level's tabulated quadrupole moment Q of +231 mb (Stone, IAEA, INDC(NDS)-0833, 2021).", "The isomer shift is against Ru metal, from the density at the nucleus by a straight line that is fitted to the measured shifts of 11 sites. Four of those are complex ions, which we calculated in salts of our own choice. We haven't compared this nucleus's calculated couplings with measured ones."], "structure": {"cell": {"a": 3.793, "b": 11.396, "c": 3.797}, "sites": [["Ru", "2a", 0, 0, 0], ["Rh", "2c", 0.5, 0, 0.5], ["Rh", "4i", 0, 0.3371, 0], ["Rh", "4j", 0, 0.1661, 0.5]], "relaxed_in": "r²SCAN", "starting_structure": "a calculated one from the Alexandria database"}, "values": {"sites": {"Ru": {"isomer_shift_mm_per_s": -0.07, "quadrupole_coupling_mm_per_s": 0.03, "Vzz_1e21_V_per_m2": 0.41, "asymmetry": 0.8, "Vzz_axis": "along c"}}}, "ground_state": {"method": "r²SCAN", "program": "dft", "energy_above_hull_meV_per_atom": 13, "magnetic_order": "none"}, "notes_on_the_results": {"notes": ["By Löwdin's projections, Ru's d orbitals hold 7.16 electrons, and dxy + dx²−y² − (dxz + dyz)/2 − dz² is −0.02, with z along the axis of Vzz. These counts move charge from anions to cations, so they compare only between sites with like neighbours, and to about 0.03 electron. A positive imbalance makes Vzz more positive, but uneven p orbitals, which aren't counted, often outweigh it."]}, "run_times": {"this_property": ["r²SCAN single point with electric field gradients (6 atoms, 4,500 k-points): 21 s on 16 vCPUs (AMD EPYC).", "r²SCAN single point with electric field gradients (6 atoms, 2,304 k-points): 35 s on 4 vCPUs (AMD EPYC).", "r²SCAN single point (6 atoms, 972 k-points): 33 s on 4 vCPUs (Intel Xeon).", "Together these used 10 vCPU-minutes."]}}